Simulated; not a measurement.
{"formula": "Sr3Co2WO9", "space_group": "C2/m", "property": "effective masses", "method": {"name": "r²SCAN+U without spin–orbit coupling or phonons, as the bare bands' conductivity masses, averaged over each edge's carriers at 300 K", "program": "The DFT code and BoltzTraP2 26.3.1", "known_error": "We have no test on magnets, whose masses depend strongly on the functional and the U."}, "notes": ["A carrier's mass is the harmonic mean over directions.", "The distance to the next band is the least at one k-point, among the states within 0.1 eV of the edge.", "A density-of-states mass is that of one band with both spins which would hold as many carriers.", "The moments are held in their order, which a real crystal may have lost at 300 K. Another order, even of nearly the same energy, can halve or double a heavy mass.", "These masses can depend strongly on the U, and with the same U two codes differed by a quarter in one of our tests. Real carriers in such a crystal may hop as small polarons, which are left out.", "Coordinates of k are in the reciprocal axes of the conventional cell.", "The remaining notes are on the crystal's structure and ground state.", "In our tests on oxides, the gap in r²SCAN with a U missed measured ones by 0.5 eV on average, and was about as often too wide as too narrow.", "r²SCAN+U can choose the wrong magnetic order, or give one to a crystal that really has none."], "caution": "Some of these results are doubtful; see the notes after them.", "values": {"electron_mass_mₑ": 2.8, "electron_masses_by_direction_mₑ": {"at 6° from the normal to the bc plane": 1.6, "at 6° from c": 3.4, "along b": 6.2}, "electron_density_of_states_mass_mₑ": 1.5, "effective_density_of_conduction_states_at_300_K_per_cm3": 4.6e+19, "conduction_bottom_at": "Γ", "distance_to_the_next_conduction_band_of_its_spin_eV": 0.14, "distance_to_the_conduction_bottom_of_the_other_spin_eV": 0.42, "hole_mass_mₑ": 1.2, "hole_masses_by_direction_mₑ": {"normal to the bc plane": 0.51, "along c": 3.5, "along b": 5.9}, "hole_density_of_states_mass_mₑ": 2.5, "effective_density_of_valence_states_at_300_K_per_cm3": 1e+20, "valence_top_at": "near k = (0.35, 0, 0.16)", "distance_to_the_next_valence_band_of_its_spin_eV": 0.11, "distance_to_the_valence_top_of_the_other_spin_eV": 0.32}, "structure": {"cell": {"a": 9.607, "b": 16.564, "c": 5.598, "beta": 125.48}, "sites": [["Sr", "4i", 0.2609, 0, 0.7614], ["Sr", "8j", 0.2439, 0.3396, 0.7434], ["Co", "2a", 0, 0, 0], ["Co", "2d", 0, 0.5, 0.5], ["Co", "4g", 0, 0.3391, 0], ["W", "4h", 0, 0.1683, 0.5], ["O", "4i", 0.2384, 0, 0.2005], ["O", "8j", 0.0176, 0.4159, 0.2684], ["O", "8j", 0.0226, 0.0872, 0.2832], ["O", "8j", 0.0227, 0.2493, 0.2798], ["O", "8j", 0.2425, 0.168, 0.7856]], "relaxed_in": "r²SCAN+U (U = 2.3 eV on Co and 3 eV on W)", "starting_structure": "a calculated one from the Materials Project"}, "ground_state": {"method": "r²SCAN+U", "program": "dft", "energy_above_hull_meV_per_atom": 16, "magnetic_order": "ferrimagnetic", "kind_of_order_is_decided_in_this_method": false}, "notes_on_the_results": {"notes": ["The valence band comes within 0.02 eV of its top at a point near k = (0.67, 0, −0.17) too.", "The gap of these bands, 1.10 eV, is well under HSE06's, 2.27, but HSE06 can overstate the gaps of such compounds, so either may be the nearer.", "The remaining notes are on the crystal's structure and ground state.", "The crystal's relaxation began in space group Immm with 30 atoms in the primitive cell, and didn't keep that symmetry."]}, "run_times": {"this_property": ["r²SCAN+U single point with band energies, 6 runs (30 atoms, 120 k-points, spin-polarised): from 29 s (bands at 1 k-point) to 2.7 min (bands at 320 k-points) on 16 vCPUs (AMD EPYC), summing to 10 min.", "BoltzTraP2, band interpolation and Boltzmann transport (30 atoms, 10 bands, 564 irreducible k-points): 6 s on 4 vCPUs (AMD EPYC).", "Together these used 2.7 vCPU-hours."]}}